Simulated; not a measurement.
{"formula": "Mg3HgSe4", "space_group": "P-43m", "property": "infrared spectrum", "method": {"name": "r²SCAN+rVV10, from the harmonic vibrations at Γ and the Born charges, with the response to a field in r²SCAN", "program": "dft", "known_error": "In our tests of r²SCAN on 200 measured infrared and Raman lines of 41 crystals, half of the frequencies were within 1.6% and nine in ten within 7%, soft ones worst, but no intensity was compared with a measurement."}, "notes": ["By symmetry, the optical modes are A1 + E, seen in Raman spectra alone; 4T2, seen in both Raman and infrared spectra; and 2T1, seen in neither.", "Only a few kinds of bond are examined in naming a mode's motion, so it may also stretch others.", "The lines are at their harmonic, transverse frequencies. Stability away from Γ wasn't calculated. Intensities are areas, averaged over directions and for a mole of the formula as it's written. A relative one has the largest as 100, and is null where symmetry forbids the line. Only the main shares of the kinetic energy are given.", "The values leave out spin–orbit coupling.", "The remaining notes are on the crystal's structure and ground state.", "The gap in r²SCAN+rVV10 is typically 20 to 30% too narrow, by our tests.", "With spin–orbit coupling a gap in r²SCAN+rVV10 is usually too narrow, so it needn't be nearer the real one than the gap without."], "values": {"infrared_active_lines": 4, "strongest_line_cm-1": 282, "its_intensity_km_per_mol": 1699, "total_intensity_km_per_mol": 2089, "highest_polar_longitudinal_frequency_cm-1": 329, "lines": [{"frequency_cm-1": 39, "symmetry": "T2", "relative_intensity": 1, "raman_active": true, "kinetic_energy": "Hg 45%, Se 42%"}, {"frequency_cm-1": 80, "symmetry": "T1", "relative_intensity": null, "raman_active": false, "kinetic_energy": "Se 74%, Mg 26%"}, {"frequency_cm-1": 151, "symmetry": "T2", "relative_intensity": 17, "raman_active": true, "kinetic_energy": "Se 78%, Hg 20%", "motion": "stretches Hg–Se"}, {"frequency_cm-1": 172, "symmetry": "E", "relative_intensity": null, "raman_active": true, "kinetic_energy": "Se 100%"}, {"frequency_cm-1": 173, "symmetry": "A1", "relative_intensity": null, "raman_active": true, "kinetic_energy": "Se 100%", "motion": "stretches Hg–Se"}, {"frequency_cm-1": 267, "symmetry": "T1", "relative_intensity": null, "raman_active": false, "kinetic_energy": "Mg 74%, Se 26%", "motion": "stretches Mg–Se"}, {"frequency_cm-1": 282, "symmetry": "T2", "relative_intensity": 100, "raman_active": true, "kinetic_energy": "Mg 77%, Se 23%", "motion": "stretches Mg–Se"}, {"frequency_cm-1": 302, "symmetry": "T2", "relative_intensity": 4, "raman_active": true, "kinetic_energy": "Mg 96%", "motion": "stretches Mg–Se"}]}, "structure": {"cell": {"a": 5.979}, "sites": [["Mg", "3c", 0, 0.5, 0.5], ["Hg", "1a", 0, 0, 0], ["Se", "4e", 0.2575, 0.2575, 0.2575]], "relaxed_in": "r²SCAN+rVV10", "starting_structure": "a calculated one, made by putting other elements into a structure from the Materials Project or the Crystallography Open Database and relaxing it with the learned potential PET-OMat"}, "ground_state": {"method": "r²SCAN+rVV10", "program": "dft", "energy_above_hull_meV_per_atom": 31, "magnetic_order": "none"}, "notes_on_the_results": {"notes": ["The Born charges, as means over directions and each element's atoms, are 1.93 for Mg, 2.49 for Hg and −2.07 for Se. A flat surface's strongest phonon polariton, at which the permittivity is −1, lies at 322 cm⁻¹."]}, "run_times": {"this_property": ["r²SCAN+rVV10 finite-difference Γ-point phonons with their ground state (8 atoms, 5×5×5 k-mesh): 34 s on 16 vCPUs (AMD EPYC).", "r²SCAN DFPT permittivity and Born charges with their ground state (8 atoms, 5×5×5 k-mesh, further k-points of its own for the field's response): 42 s on 4 vCPUs (Intel Xeon 6975P-C).", "Together these used 12 vCPU-minutes."]}}